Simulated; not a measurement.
{"formula": "La3CuGeSe7", "space_group": "P6_3", "property": "infrared spectrum", "method": {"name": "r²SCAN+rVV10, from the harmonic vibrations at Γ and the Born charges, with the response to a field in r²SCAN", "program": "dft", "known_error": "In our tests of r²SCAN on 200 measured infrared and Raman lines of 41 crystals, half of the frequencies were within 1.6% and nine in ten within 7%, soft ones worst, but no intensity was compared with a measurement."}, "notes": ["By symmetry, the optical modes are 12E2, seen in Raman spectra alone; 11A + 11E1, seen in both Raman and infrared spectra; and 12B, seen in neither.", "Only a few kinds of bond are examined in naming a mode's motion, so it may also stretch others.", "The lines are at their harmonic, transverse frequencies. Stability away from Γ wasn't calculated. Intensities are areas, averaged over directions and for a mole of the formula as it's written. A relative one has the largest as 100, and is null where symmetry forbids the line. Brackets give the direction of the field that is absorbed. Only the main shares of the kinetic energy are given.", "The remaining notes are on the crystal's structure and ground state.", "r²SCAN+rVV10 puts Cu's and Ag's filled d levels too high, so such a compound's gap is typically 0.6 to 1.1 eV too narrow, and can close."], "structure": {"cell": {"a": 10.718, "c": 6.154}, "sites": [["La", "6c", 0.1306, 0.3562, 0], ["Cu", "2a", 0, 0, 0.0274], ["Ge", "2b", "1/3", "2/3", 0.4147], ["Se", "2b", "1/3", "2/3", 0.7924], ["Se", "6c", 0.0926, 0.2524, 0.5165], ["Se", "6c", 0.1006, 0.5797, 0.2644]], "relaxed_in": "r²SCAN+rVV10", "starting_structure": "a measured one from the Crystallography Open Database"}, "values": {"infrared_active_lines": 22, "strongest_line_cm-1": 167, "its_intensity_km_per_mol": 979, "total_intensity_km_per_mol": 2844, "highest_polar_longitudinal_frequency_cm-1": 305, "lines": [{"frequency_cm-1": 43, "symmetry": "A (∥ c)", "relative_intensity": 1, "raman_active": true, "kinetic_energy": "La 64%, Se 34%"}, {"frequency_cm-1": 61, "symmetry": "B", "relative_intensity": null, "raman_active": false, "kinetic_energy": "Cu 95%"}, {"frequency_cm-1": 64, "symmetry": "E2", "relative_intensity": null, "raman_active": true, "kinetic_energy": "Se 52%, La 33%"}, {"frequency_cm-1": 65, "symmetry": "A (∥ c)", "relative_intensity": 3, "raman_active": true, "kinetic_energy": "Cu 59%, Se 32%"}, {"frequency_cm-1": 66, "symmetry": "E1 (⊥ c)", "relative_intensity": 0, "raman_active": true, "kinetic_energy": "La 65%, Se 32%"}, {"frequency_cm-1": 71, "symmetry": "B", "relative_intensity": null, "raman_active": false, "kinetic_energy": "Se 42%, La 40%, Ge 16%"}, {"frequency_cm-1": 73, "symmetry": "E2", "relative_intensity": null, "raman_active": true, "kinetic_energy": "La 60%, Se 30%"}, {"frequency_cm-1": 80, "symmetry": "B", "relative_intensity": null, "raman_active": false, "kinetic_energy": "La 68%, Se 31%"}, {"frequency_cm-1": 81, "symmetry": "E1 (⊥ c)", "relative_intensity": 2, "raman_active": true, "kinetic_energy": "Se 63%, Ge 20%"}, {"frequency_cm-1": 84, "symmetry": "E2", "relative_intensity": null, "raman_active": true, "kinetic_energy": "Se 52%, Cu 25%, La 22%"}, {"frequency_cm-1": 89, "symmetry": "E2", "relative_intensity": null, "raman_active": true, "kinetic_energy": "La 42%, Se 39%, Ge 18%"}, {"frequency_cm-1": 92, "symmetry": "A (∥ c)", "relative_intensity": 2, "raman_active": true, "kinetic_energy": "Se 49%, La 21%, Cu 20%"}, {"frequency_cm-1": 93, "symmetry": "E1 (⊥ c)", "relative_intensity": 0, "raman_active": true, "kinetic_energy": "Se 60%, La 37%"}, {"frequency_cm-1": 96, "symmetry": "E1 (⊥ c)", "relative_intensity": 17, "raman_active": true, "kinetic_energy": "Se 52%, La 26%, Cu 19%"}, {"frequency_cm-1": 99, "symmetry": "E2", "relative_intensity": null, "raman_active": true, "kinetic_energy": "Se 64%, La 28%"}, {"frequency_cm-1": 113, "symmetry": "B", "relative_intensity": null, "raman_active": false, "kinetic_energy": "La 58%, Se 40%"}, {"frequency_cm-1": 116, "symmetry": "E1 (⊥ c)", "relative_intensity": 9, "raman_active": true, "kinetic_energy": "Se 66%, La 28%"}, {"frequency_cm-1": 119, "symmetry": "E2", "relative_intensity": null, "raman_active": true, "kinetic_energy": "Se 60%, La 39%"}, {"frequency_cm-1": 122, "symmetry": "A (∥ c)", "relative_intensity": 45, "raman_active": true, "kinetic_energy": "Se 49%, La 35%"}, {"frequency_cm-1": 122, "symmetry": "B", "relative_intensity": null, "raman_active": false, "kinetic_energy": "La 59%, Se 40%"}, {"frequency_cm-1": 125, "symmetry": "E1 (⊥ c)", "relative_intensity": 3, "raman_active": true, "kinetic_energy": "Se 69%, La 28%"}, {"frequency_cm-1": 126, "symmetry": "B", "relative_intensity": null, "raman_active": false, "kinetic_energy": "Se 65%, La 24%"}, {"frequency_cm-1": 128, "symmetry": "E2", "relative_intensity": null, "raman_active": true, "kinetic_energy": "Se 89%"}, {"frequency_cm-1": 133, "symmetry": "A (∥ c)", "relative_intensity": 0, "raman_active": true, "kinetic_energy": "Se 83%"}, {"frequency_cm-1": 134, "symmetry": "E1 (⊥ c)", "relative_intensity": 7, "raman_active": true, "kinetic_energy": "Se 62%, La 37%"}, {"frequency_cm-1": 137, "symmetry": "E2", "relative_intensity": null, "raman_active": true, "kinetic_energy": "Se 61%, La 36%"}, {"frequency_cm-1": 145, "symmetry": "A (∥ c)", "relative_intensity": 3, "raman_active": true, "kinetic_energy": "La 59%, Se 34%"}, {"frequency_cm-1": 146, "symmetry": "B", "relative_intensity": null, "raman_active": false, "kinetic_energy": "Se 83%"}, {"frequency_cm-1": 162, "symmetry": "A (∥ c)", "relative_intensity": 4, "raman_active": true, "kinetic_energy": "Se 64%, La 34%"}, {"frequency_cm-1": 162, "symmetry": "B", "relative_intensity": null, "raman_active": false, "kinetic_energy": "Se 84%"}, {"frequency_cm-1": 163, "symmetry": "E2", "relative_intensity": null, "raman_active": true, "kinetic_energy": "Se 87%"}, {"frequency_cm-1": 164, "symmetry": "A (∥ c)", "relative_intensity": 5, "raman_active": true, "kinetic_energy": "Se 80%, La 17%"}, {"frequency_cm-1": 167, "symmetry": "E1 (⊥ c)", "relative_intensity": 100, "raman_active": true, "kinetic_energy": "Se 71%, La 26%"}, {"frequency_cm-1": 172, "symmetry": "B", "relative_intensity": null, "raman_active": false, "kinetic_energy": "Se 92%"}, {"frequency_cm-1": 178, "symmetry": "B", "relative_intensity": null, "raman_active": false, "kinetic_energy": "Se 81%, La 17%"}, {"frequency_cm-1": 180, "symmetry": "A (∥ c)", "relative_intensity": 5, "raman_active": true, "kinetic_energy": "Se 85%"}, {"frequency_cm-1": 183, "symmetry": "E2", "relative_intensity": null, "raman_active": true, "kinetic_energy": "Se 81%, La 17%"}, {"frequency_cm-1": 183, "symmetry": "E1 (⊥ c)", "relative_intensity": 28, "raman_active": true, "kinetic_energy": "Se 90%"}, {"frequency_cm-1": 206, "symmetry": "B", "relative_intensity": null, "raman_active": false, "kinetic_energy": "Se 98%"}, {"frequency_cm-1": 207, "symmetry": "A (∥ c)", "relative_intensity": 1, "raman_active": true, "kinetic_energy": "Se 99%"}, {"frequency_cm-1": 223, "symmetry": "E2", "relative_intensity": null, "raman_active": true, "kinetic_energy": "Cu 55%, Se 43%", "motion": "stretches Cu–Se"}, {"frequency_cm-1": 223, "symmetry": "E1 (⊥ c)", "relative_intensity": 1, "raman_active": true, "kinetic_energy": "Cu 55%, Se 44%", "motion": "stretches Cu–Se"}, {"frequency_cm-1": 264, "symmetry": "E1 (⊥ c)", "relative_intensity": 34, "raman_active": true, "kinetic_energy": "Ge 58%, Se 41%", "motion": "stretches Ge–Se"}, {"frequency_cm-1": 274, "symmetry": "E2", "relative_intensity": null, "raman_active": true, "kinetic_energy": "Ge 57%, Se 41%", "motion": "stretches Ge–Se"}, {"frequency_cm-1": 297, "symmetry": "A (∥ c)", "relative_intensity": 19, "raman_active": true, "kinetic_energy": "Ge 58%, Se 42%", "motion": "stretches Ge–Se"}, {"frequency_cm-1": 300, "symmetry": "B", "relative_intensity": null, "raman_active": false, "kinetic_energy": "Ge 60%, Se 39%", "motion": "stretches Ge–Se"}]}, "ground_state": {"method": "r²SCAN+rVV10", "program": "dft", "energy_above_hull_meV_per_atom": 0, "magnetic_order": "none"}, "notes_on_the_results": {"notes": ["The Born charges, as means over directions and each element's atoms, are 4.21 for La, 0.31 for Cu, 2.73 for Ge and −2.24 for Se. A line's dipole needn't follow from the mean Born charges, since their principal values run from 3.35 to 5.23 for La and from −3.05 to −1.58 for Se."]}, "run_times": {"this_property": ["r²SCAN+rVV10 finite-difference Γ-point phonons with their ground state (24 atoms, 45 k-points): 7.7 min on 16 vCPUs (AMD EPYC).", "r²SCAN DFPT permittivity and Born charges with their ground state (24 atoms, 45 k-points, further k-points of its own for the field's response): 56 s on 16 vCPUs (AMD EPYC).", "Together these used 2.3 vCPU-hours."]}}